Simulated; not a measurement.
{"formula": "AgMgRhCl6", "space_group": "P-31c", "property": "band gap", "method": {"name": "HSE06, without phonons or spin–orbit coupling, but for the values that name the coupling", "program": "dft", "known_error": "In our tests on 13 compounds of Ru, Rh or Os without moments, to which it gave under 2.3 eV, HSE06's gap was always wider than the measured one, by 0.35 eV on average."}, "notes": ["If this gap lies between the filled and the empty d levels of Rh, excitations within that shell can absorb light far below it.", "HSE06's band edges were sought on its k-mesh, at points where the ground state's bands lie at or near their edges, and where its own levels pointed to a narrower gap. So a place that symmetry doesn't fix is usually taken from those bands, and is only rough.", "Coordinates of k are in the reciprocal axes of the conventional cell."], "structure": {"cell": {"a": 6.225, "c": 11.867}, "sites": [["Ag", "2b", 0, 0, 0], ["Mg", "2c", "1/3", "2/3", 0.25], ["Rh", "2d", "2/3", "1/3", 0.25], ["Cl", "12i", 0.0168, 0.3652, 0.6352]], "relaxed_in": "r²SCAN", "starting_structure": "a calculated one from the Alexandria database"}, "values": {"band_gap_eV": 3.0, "gap_type": "indirect", "valence_top_at": "Γ", "conduction_bottom_at": "near k = (0.42, −0.19, 0.31)", "least_direct_gap_eV": 3.08, "least_direct_gap_at": "near k = (0.25, 0.25, 0.5)", "band_gap_with_spin_orbit_eV": 2.98}, "ground_state": {"method": "r²SCAN", "program": "dft", "energy_above_hull_meV_per_atom": 10, "band_gap_eV": 1.79, "magnetic_order": "none"}, "notes_on_the_results": {"notes": ["The gap with spin–orbit coupling is HSE06's, less the 0.02 eV that the coupling takes from the gap in r²SCAN on this structure."]}, "run_times": {"this_property": ["HSE06 single point with band energies (18 atoms, 32 k-points, bands at 3 k-points): 23 s on 16 vCPUs (AMD EPYC).", "r²SCAN+SOC single point with band energies (18 atoms, 32 k-points, with a search for the band edges over many further k-points): 7 s on 16 vCPUs (AMD EPYC).", "Together these used 8.0 vCPU-minutes.", "Of these, the runs added for a study of the band edges with spin–orbit coupling (methods run: r²SCAN+SOC) used 1.9 vCPU-minutes.", "A calculation may also rest on runs that weren't added for it."]}}